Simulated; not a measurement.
{"formula": "FrBiO2", "space_group": "C2/c", "property": "spin–orbit splittings at the band edges", "method": {"name": "r²SCAN with spin–orbit coupling", "program": "dft", "known_error": "In our tests on 11 semiconductors with no atom heavier than tellurium, r²SCAN's split-off energies were typically 5% under the measured ones (in Carrier and Wei, arXiv:cond-mat/0403409), while its gaps are usually too narrow, and its spin splittings have had only one test against measurement (Sakano et al., arXiv:1205.3005)."}, "notes": ["The bands, and so the gap, were made self-consistent with spin–orbit coupling, with no atom moved.", "The crystal has an inversion, which with time reversal keeps every level twofold, so no band's spins are split.", "Coordinates of k are in the reciprocal axes of the conventional cell.", "The remaining notes are on the crystal's structure and ground state.", "Nearly all the compounds of Fr from which the hull is built are copies of like elements' compounds, so a missing competing phase is likelier than usual.", "Without spin–orbit coupling, a wide gap in r²SCAN+rVV10 of an oxide of Bi is typically within about 10% of the measured edge of absorption."], "values": {"r²SCAN_gap_without_the_coupling_eV": 2.79, "r²SCAN_gap_with_the_coupling_eV": 2.72, "valence_top_at": "zone-boundary point k = (0, 1, 0)", "conduction_bottom_at": "near k = (0.82, 0, −0.07)", "valence_spin_splitting_meV": 0, "valence_spin_splitting_coefficient_α_eV_Å": 0, "conduction_spin_splitting_meV": 0, "conduction_spin_splitting_coefficient_α_eV_Å": 0}, "structure": {"cell": {"a": 8.284, "b": 9.459, "c": 5.95, "beta": 121.79}, "sites": [["Fr", "4e", 0, 0.1431, 0.25], ["Bi", "4e", 0, 0.5872, 0.25], ["O", "8f", 0.1738, 0.4478, 0.2033]], "relaxed_in": "r²SCAN+rVV10", "starting_structure": "a guess, made by putting other elements into another crystal's structure, with its cell estimated from like compounds, by learned potentials and a fit to DFT's volumes"}, "ground_state": {"method": "r²SCAN+rVV10", "program": "dft", "energy_above_hull_meV_per_atom": 0, "magnetic_order": "none"}, "notes_on_the_results": {"notes": ["Without the coupling, neither edge is a threefold level that lies clear of the other bands, so no split-off energy is given."]}, "run_times": {"this_property": ["r²SCAN single point, 2 runs (8 atoms): 4 s (48 k-points) and 9 s (192 k-points) on 4 vCPUs (AMD EPYC).", "r²SCAN single point with band energies, 3 runs (8 atoms, 48 k-points): from 6 s (bands at 33 k-points) to 16 s (bands at 20 k-points) on 4 vCPUs, summing to 33 s.", "r²SCAN+SOC single point with band energies (8 atoms, 48 k-points, with a search for the band edges over many further k-points): 2.9 min on 16 vCPUs (Intel Xeon).", "Together these used 49 vCPU-minutes."]}}